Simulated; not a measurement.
{"formula": "HfCuAgZn", "space_group": "F-43m", "property": "orbital make-up of the electronic states", "method": {"name": "r²SCAN, with Löwdin's projections of the states", "program": "our DFT code", "known_error": "In our tests on 61 crystals, our DFT code and VASP agreed within 0.05 eV on a centre and 1 point on a share nine times in ten, but another choice of orbitals often changes a share by 10 to 60% of itself, and typically moves a centre by 0.1 eV, or by 0.3 for an early metal's d and 0.7 for a metal's p."}, "notes": ["Our DFT code projects the states on free atoms' orbitals, made orthogonal by Löwdin's method, and our own script averages over energy, so counts and shares are approximate.", "A shell's centre is the mean energy of the middle 80% of its filled states, over all its element's atoms, and its marks are the means around their 10% and 90% points. Its count includes its share of the bonds, so a formally empty shell has one too.", "In our tests against measurement (in arXiv:1505.05245 and arXiv:2007.11150), r²SCAN put the d states of Zn and Cd 1.6 to 3.2 eV too high.", "Energies are from the Fermi level, and states are counted down to −12 eV, or −17 for Hf 5d and Zn 3d. A shell may have gaps between its marks, so its centre is a mean and needn't be a level. Weight in a distant band can pull a mark far out, and the centre too.", "Densities of states are of both spins, and are converged to about 5%, except beside narrow peaks and in dips. Those at the Fermi level are averaged over about 0.1 eV, so beside a steep edge they take in its tail.", "The rest of the states lies in shells that aren't named, such as most elements' outer s, or in no orbital, as between the atoms. Most metals' empty p shells aren't projected on, so their neighbours' counts and shares take in part of that weight.", "These states are calculated without spin–orbit coupling, which would split Hf 5d."], "values": {"filled_shells": {"Hf 5d": {"electrons_per_atom": 3.6, "centre_eV": -2.35, "lower_mark_eV": -6.3, "upper_mark_eV": -0.3}, "Cu 3d": {"electrons_per_atom": 9.7, "centre_eV": -3.28, "lower_mark_eV": -4.0, "upper_mark_eV": -2.6}, "Ag 4d": {"electrons_per_atom": 9.7, "centre_eV": -5.79, "lower_mark_eV": -6.8, "upper_mark_eV": -4.6}, "Zn 3d": {"electrons_per_atom": 10.0, "centre_eV": -7.31, "lower_mark_eV": -7.5, "upper_mark_eV": -6.5}}, "states_at_the_fermi_level_per_eV_per_atom": 0.34, "mean_states_per_eV_per_atom_in_ranges_from_the_fermi_level": {"−1.5 to 0 eV": 0.51, "−0.3 to 0 eV": 0.44, "0 to 0.3 eV": 0.27, "0 to 1.5 eV": 0.29}, "shares_at_the_fermi_level_percent": {"Hf 5d": 63, "Cu 3d": 8, "Ag 4d": 4, "Zn 3d": 1, "the rest": 25}, "states_at_the_fermi_level_per_eV_per_atom_of_its_element": {"Hf 5d": 0.84, "Cu 3d": 0.1, "Ag 4d": 0.058, "Zn 3d": 0.01}}, "structure": {"cell": {"a": 6.333}, "sites": [["Hf", "4a", 0, 0, 0], ["Cu", "4c", 0.25, 0.25, 0.25], ["Ag", "4d", 0.75, 0.75, 0.75], ["Zn", "4b", 0.5, 0.5, 0.5]], "relaxed_in": "r²SCAN", "starting_structure": "a calculated one from the Alexandria database"}, "ground_state": {"method": "r²SCAN", "program": "our DFT code", "energy_above_hull_meV_per_atom": 123, "magnetic_order": "none"}, "notes_on_the_results": {"notes": ["Within 1.5 eV of the Fermi level the density of states, per eV and atom and averaged over about 0.1 eV, is highest (0.61) at −0.45 eV. Within 1.5 eV of the Fermi level it is lowest (0.20) at +0.50 eV."]}, "run_times": {"this_property": ["Our DFT code, r²SCAN single point with density of states (4 atoms, 10×10×10 k-mesh, 18×18×18 k-mesh for the density of states): 32 s on 4 vCPUs (Intel Xeon)."]}}